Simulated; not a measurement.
{"formula": "CuGeTe4", "space_group": "C2/m", "property": "electric field gradients and quadrupole couplings", "method": {"name": "r²SCAN+rVV10", "program": "dft", "known_error": "In our tests on 74 crystals, 83 quadrupole couplings of various elements lay typically 10% from the measured ones, and within 25% four times in five, though small ones can be far off."}, "notes": ["Spin–orbit coupling is left out, which can move the gradients at and beside Te. In our tests it moved some heavy elements' by next to nothing, and Bi's in Bi₂Se₃ by over half."], "caution": "Some of these results are doubtful; see the notes after them.", "values": {"sites": null}, "structure": {"cell": {"a": 12.665, "b": 4.086, "c": 7.015, "beta": 123.88}, "sites": [["Cu", "2a", 0, 0, 0], ["Ge", "2d", 0, 0.5, 0.5], ["Te", "4i", 0.1421, 0, 0.8266], ["Te", "4i", 0.3571, 0, 0.7]], "relaxed_in": "r²SCAN+rVV10", "starting_structure": "a calculated one from the Alexandria database"}, "ground_state": {"method": "r²SCAN+rVV10", "program": "dft", "energy_above_hull_meV_per_atom": 98, "magnetic_order": "none"}, "notes_on_the_results": {"notes": ["The gradients are for atoms at rest. Vzz is the tensor's principal value of largest size, in 10²¹ V/m², and η its asymmetry. C_Q is the size of eQVzz/h, for ⁶³Cu, which has spin 3/2 and Q = −220 mb (Stone, IAEA, INDC(NDS)-0833, 2021). A site's number counts its element's sites in the structure's order. None is given as a value, since a gradient at Cu didn't settle.", "The gradient at Cu didn't settle, since its Vzz of about −0.15 changes by 0.08 on a coarser mesh of k-points.", "Vzz at other sites: Ge −0.79 (with η = 0.82, so of unsure sign), Te1 −11.2 (with η = 0.99, so of unsure sign), Te2 +9.84 (with η = 0.93, so of unsure sign).", "At another element's site that isn't called unsure, a coarser mesh of k-points may change the gradient by up to a quarter, or by 0.04 × 10²¹ V/m² where it is small."]}, "run_times": {"this_property": ["r²SCAN+rVV10 single point with electric field gradients, 2 runs (6 atoms): 19 s (2,560 k-points) and 23 s (1,296 k-points) on 16 vCPUs."]}}